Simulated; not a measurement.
{"formula": "NaNp2F7", "space_group": "C2/m", "property": "refractive index and optical absorption", "method": {"name": "r²SCAN by independent particles, moved to HSE06's gap, without excitons, local fields, phonons or spin–orbit coupling", "program": "dft", "known_error": "We have no test on magnets, and in our tests on 54 other crystals with direct gaps over 1.2 eV, it missed the refractive index measured below the gap by 3% on average."}, "notes": ["In a magnet one shift for all transitions is crude, and those within an ion's own shell, which colour many such crystals, are missing. With Np, spin–orbit coupling could lower the edge by anything from almost nothing to about 1.2 eV, and no value from this spectrum is corrected for that. If p, d or f levels of Np form a band edge, spin–orbit coupling mixes them, which can brighten a weak or forbidden transition, though not one that parity forbids, and can shrink the spread between polarisations. r²SCAN misplaces the f levels of Np, so the transitions from or to them are unreliable.", "Spin–orbit coupling, which is left out, splits a partly filled f shell, and may change the gap and this spectrum markedly.", "The onsets share the error of HSE06's gap. We have no test on such magnets, and in our tests on four magnetic dioxides of actinides HSE06 missed the measured gap by 0.3 eV on average.", "Coordinates of k are in the reciprocal axes of the conventional cell.", "The remaining notes are on the crystal's structure and ground state.", "A partly filled 5f shell has several states in r²SCAN, and a calculation can end in one that is up to 0.1 eV per atom above the lowest, with another gap and another ranking of the magnetic orders. An order of the 5f electrons can distort a crystal far more here than it really does: in our tests it strained a cubic one by 3.5%.", "The ground state's moments on neptunium are the spins alone, without the orbital moments that spin–orbit coupling brings. The real moments on neptunium, and their order, may be quite different, or they may vanish.", "r²SCAN puts the filled 5f levels of neptunium too high and the empty ones too low, so the real gap may be much wider than r²SCAN's, as it was by 1.5 to 2 eV in our tests of three dioxides.", "With spin–orbit coupling a gap in r²SCAN is usually too narrow, so it needn't be nearer the real one than the gap without.", "r²SCAN can choose the wrong magnetic order, or give one to a crystal that really has none."], "caution": "Some of these results are doubtful; see the notes after them.", "structure": {"cell": {"a": 7.114, "b": 4.17, "c": 11.311, "beta": 107.98}, "sites": [["Na", "2a", 0, 0, 0], ["Np", "4i", 0.4723, 0, 0.2881], ["F", "2d", 0, 0.5, 0.5], ["F", "4i", 0.109, 0, 0.2318], ["F", "4i", 0.1752, 0, 0.6706], ["F", "4i", 0.3716, 0, 0.0801]], "relaxed_in": "r²SCAN", "starting_structure": "a calculated one from the Alexandria database"}, "values": {"refractive_index_at_long_wavelengths": 1.57, "electronic_permittivity": 2.46, "refractive_index_at_589_nm": 1.59, "refractive_index_at_589_nm_by_polarisation": {"at 46° from a": 1.57, "along b": 1.58, "at 28° from c": 1.62}, "birefringence_at_long_wavelengths": 0.044, "birefringence_at_589_nm": 0.053, "abbe_number": 34, "onset_of_direct_absorption_at_1_per_μm_eV": 3.36, "onset_above_band_gap_eV": 0.0, "onset_of_direct_absorption_at_10_per_μm_eV": 4.94, "direct_absorption_at_589_nm_per_μm": 0, "efficiency_of_an_ideal_solar_cell_0.5_μm_thick_by_direct_absorption_percent": 1.7}, "ground_state": {"method": "r²SCAN", "program": "dft", "energy_above_hull_meV_per_atom": 97, "magnetic_order": "antiferromagnetic"}, "notes_on_the_results": {"notes": ["Every transition is moved up by 1.47 eV, which makes the least direct gap 3.36 eV, as in HSE06. That is also its band gap.", "The transition across r²SCAN's least direct gap, at a point near k = (0.03, 0.58, −0.08), is weak: its Kane energy 2|p|²/m is 0.02 eV, as a mean over polarisations. No transition at that point up to 3.0 eV higher has a mean Kane energy of 1 eV.", "Some polarisation reaches 1 per μm at 3.36 eV, but from 4.46 to 4.62 eV none does, and only at 4.73 eV do they all. The first polarisation lies at 11° from a and the last along b, 90° apart. In between, the strongest absorption falls back to 0.74 per μm, at 4.50 eV.", "Up to 10 eV, the mean ε₂, smoothed by 0.1 eV, has peaks of 0.81 at 5.8 eV and 1.0 at 9.1 eV.", "A weaker band lies below the main absorption, and the onset at 1 per μm may be either's.", "The remaining notes are on the crystal's structure and ground state.", "The crystal's relaxation began in space group R-3m with 10 atoms in the primitive cell, and didn't keep that symmetry."]}, "run_times": {"this_property": ["HSE06 single point with band energies, 2 runs (10 atoms, 50 k-points, bands at 7 k-points, spin-polarised): 2.6 to 4.6 min each on 16 vCPUs (Intel Xeon).", "PBEsol+U single point, 2 runs (10 atoms, 15 k-points, spin-polarised): 20 to 21 s each on 4 vCPUs (Intel Xeon).", "PBEsol+U search for the lowest filling of the orbitals (10 atoms, 15 k-points, spin-polarised, light settings): 49 s on 4 vCPUs (Intel Xeon).", "r²SCAN single point with independent-particle optics, 2 runs (10 atoms, 243 k-points, spin-polarised): 1.7 min (1 k-point for the optics, 40 empty bands) and 5.7 min (58 empty bands, k·p interpolation between the k-points) on 16 vCPUs (Intel Xeon).", "Together these used 4.0 vCPU-hours."]}}